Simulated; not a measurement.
{"formula": "Zr6NiPb2", "space_group": "P-62m", "property": "orbital make-up of the electronic states", "method": {"name": "r²SCAN, with Löwdin's projections of the states", "program": "our DFT code", "known_error": "In our tests on 61 crystals, our DFT code and VASP agreed within 0.05 eV on a centre and 1 point on a share nine times in ten, but another choice of orbitals often changes a share by 10 to 60% of itself, and typically moves a centre by 0.1 eV, or by 0.3 for an early metal's d and 0.7 for a metal's p."}, "notes": ["Our DFT code projects the states on free atoms' orbitals, made orthogonal by Löwdin's method, and our own script averages over energy, so counts and shares are approximate.", "A shell's centre is the mean energy of the middle 80% of its filled states, over all its element's atoms, and its marks are the means around their 10% and 90% points. Its count includes its share of the bonds, so a formally empty shell has one too.", "Energies are from the Fermi level, and states are counted down to −12 eV, or −17 for Zr 4d, Pb 6s and Pb 6p. A shell may have gaps between its marks, so its centre is a mean and needn't be a level. Weight in a distant band can pull a mark far out, and the centre too.", "Densities of states are of both spins, and are converged to about 5%, except beside narrow peaks and in dips. Those at the Fermi level are averaged over about 0.1 eV, so beside a steep edge they take in its tail.", "The rest of the states lies in shells that aren't named, such as most elements' outer s, or in no orbital, as between the atoms. Most metals' empty p shells aren't projected on, so their neighbours' counts and shares take in part of that weight.", "These states are calculated without spin–orbit coupling, which would split Pb 6p."], "structure": {"cell": {"a": 7.972, "c": 3.607}, "sites": [["Zr", "3f", 0.393, 0, 0], ["Zr", "3g", 0.7613, 0, 0.5], ["Ni", "1a", 0, 0, 0], ["Pb", "2d", "1/3", "2/3", 0.5]], "relaxed_in": "r²SCAN", "starting_structure": "a calculated one from the Alexandria database"}, "values": {"filled_shells": {"Zr 4d": {"electrons_per_atom": 3.1, "centre_eV": -1.42, "lower_mark_eV": -3.7, "upper_mark_eV": -0.2}, "Ni 3d": {"electrons_per_atom": 8.7, "centre_eV": -2.57, "lower_mark_eV": -3.1, "upper_mark_eV": -1.6}, "Pb 6s": {"electrons_per_atom": 1.4, "centre_eV": -9.19, "lower_mark_eV": -10.0, "upper_mark_eV": -6.6}, "Pb 6p": {"electrons_per_atom": 3.0, "centre_eV": -2.54, "lower_mark_eV": -4.1, "upper_mark_eV": -0.8}}, "states_at_the_fermi_level_per_eV_per_atom": 0.86, "mean_states_per_eV_per_atom_in_ranges_from_the_fermi_level": {"−1.5 to 0 eV": 1.1, "−0.3 to 0 eV": 1.31, "0 to 0.3 eV": 0.76, "0 to 1.5 eV": 0.79}, "shares_at_the_fermi_level_percent": {"Zr 4d": 79, "Pb 6p": 6, "Ni 3d": 6, "the rest": 9}, "states_at_the_fermi_level_per_eV_per_atom_of_its_element": {"Zr 4d": 1.03, "Ni 3d": 0.45, "Pb 6s": 0.008, "Pb 6p": 0.23}}, "ground_state": {"method": "r²SCAN", "program": "our DFT code", "energy_above_hull_meV_per_atom": 0, "magnetic_order": "none"}, "notes_on_the_results": {"notes": ["Within 1.5 eV of the Fermi level the density of states, per eV and atom and averaged over about 0.1 eV, is highest (1.59) at −0.25 eV. It stays above half of that from −1.33 to +0.08 eV. Within 1.5 eV of the Fermi level it is lowest (0.51) at +0.95 eV."]}, "run_times": {"this_property": ["Our DFT code, r²SCAN single point with density of states (9 atoms, 250 k-points, 1,800-point k-mesh for the density of states): 30 s on 16 vCPUs (Intel Xeon)."]}}